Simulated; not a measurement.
{"formula": "KH3Se2O6", "space_group": "Pbcn", "property": "the band gap in LAK, TASK, mTASK or HLE17, semilocal stand-ins for a hybrid", "method": {"name": "a meta-GGA made for gaps, starting from the crystal as relaxed in r²SCAN+rVV10", "program": "VASP 6.6.1", "settings": {"functional": "TASK"}, "run_in": "TASK", "in_general": "Each meta-GGA is self-consistent on the ground state's structure and magnetic order, without spin–orbit coupling. Against measured gaps, our mean signed errors for s–p semiconductors and for insulators over 4.5 eV were: TASK +0.1 and −0.5 eV, mTASK +0.4 and +0.5, LAK −0.2 and −2.4, HLE17 −0.3 and −1.7, and r²SCAN −0.6 and −2.5. All were low for oxides with empty d shells, and TASK averaged −0.7 in oxides and fluorides. VASP gives the levels, and our own scripts find the band edges. Any check in GPAW calls Libxc through a wrapper of our own for LAK and HLE17, and makes some of its PAW files afresh.", "caveats": ["In the real crystal, the H of each of the shortest hydrogen bonds lies in one of two places at random. Here it lies midway between them."]}, "values": {"band_gap_in_TASK_in_eV": 5.82, "excess_of_the_least_direct_gap_over_the_band_gap_in_TASK_in_eV": 0}, "structure": {"cell": {"a": 15.927, "b": 6.075, "c": 6.246}, "sites": [["K", "4c", 0, 0.1815, 0.25], ["H", "4c", 0, 0.62, 0.25], ["H", "8d", 0.1751, 0.0649, 0.5356], ["Se", "8d", 0.1505, 0.3208, 0.7971], ["O", "8d", 0.0638, 0.3894, 0.6443], ["O", "8d", 0.1124, 0.1091, 0.9359], ["O", "8d", 0.2103, 0.1889, 0.5973]], "relaxed_in": "r²SCAN+rVV10", "starting_structure": "a calculated one from the Materials Project"}, "notes_on_the_results": {"notes": ["Band gap in TASK, by VASP, on the structure that r²SCAN+rVV10 gave: 5.82 eV, direct, at Γ.", "Band gap in r²SCAN+rVV10 itself, by our DFT code in the ground state: 5.02 eV, direct, at Γ."]}, "run_times": {"this_calculation": ["VASP, TASK ground state and band-edge search (48 atoms, 18 k-points): 17 min on 16 vCPUs (AMD EPYC)."]}}